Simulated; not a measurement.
{"material": "amorphous Si₅₃Al₄₇ oxynitride with 28% N", "family": "silicate glasses and oxynitrides", "design": {"base": "Si", "second": "Al", "second_percent": 47, "third": null, "third_percent": 0, "fourth": null, "fourth_percent": 0, "nitrogen": 28}, "nominal_atomic_percent": {"Al": 18.44, "N": 17.01, "O": 43.75, "Si": 20.8}, "method": "One cell of this glass, which learned potentials quenched from the melt and DFT then relaxed. One cell's values scatter about the glass's. Springs kept the hot anions from pairing. So fast a quench leaves more disorder than a real glass has, and the composition may really crystallise or unmix. VASP then calculated the cells in r²SCAN+rVV10 at one k-point, without spin. A cell counts as relaxed if no force is over 0.15 eV/Å. A learned potential proposes how the ions follow a strain or a field, and directions in which it slides are pinned. That can leave one cell's modulus a fifth too high. The moduli are Voigt's averages, an upper bound. Neighbours are counted within 1.32 times the cation's usual distance to its three nearest anions, and their means are over the cations. The mean bond length averages each kind of bond's median. The formation energy is from the elements' crystals and molecules, whose runs had their own cutoff and k-meshes, with no correction. The electrons' responses are plain r²SCAN's. The spectrum is of independent electrons on a finer mesh, with the empty bands raised by HSE06's shift. Tauc's line is fitted where α is 30,000 to 200,000 per cm, and no gap is given where it ends well below the cells' lowest transitions. The index is at 633 nm, from ε∞ in a finite field, with that spectrum's dispersion.", "check_against_measurements": {"summary": "Against measurements on dense films and bulk glasses of oxides and oxynitrides, this method's mean error, and its root-mean-square error in a change, were: density 1% low and 5% (45 cases); Young's modulus 18% low and 21% (29 cases); index 1% high and 3% (34 cases); dielectric constant κ 3% low and 37% (76 cases); Tauc gap 13% low and 23% (31 cases, and 1 with no value). Over amorphous materials of all sorts, they were 1% high and 2% for 50 bond lengths, and 1% high and 13% for 53 coordination numbers. No formation energy or thermal conductivity was compared.", "properties": {"density": {"bar": "met", "least_change_taken_as_resolved": "12%"}, "Young's modulus": {"bar": "missed, with an error in a change of 21% (23% among films), against a bar of 11% and 64% for predicting no change", "least_change_taken_as_resolved": "26%"}, "refractive index": {"bar": "missed, with an error in a change of 4.1% among films, against a bar of 3.5% and 19% for predicting no change", "least_change_taken_as_resolved": "7%"}, "dielectric constant κ": {"bar": "missed, with an error in a change of 37% (45% among films), against a bar of 15% and 90% for predicting no change", "least_change_taken_as_resolved": "45%"}, "Tauc gap": {"bar": "missed, with an error in a change of 23%, against a bar of 9% and 39% for predicting no change", "least_change_taken_as_resolved": "26%"}, "mean bond length": {"bar": "missed, with an error in a change of 2.7% among films, against a bar of 2% and 22% for predicting no change", "least_change_taken_as_resolved": "4%"}, "mean coordination number": {"bar": "missed, with an error in a change of 13% (15% among films), against a bar of 10% and 69% for predicting no change", "least_change_taken_as_resolved": "17%"}}}, "atoms_in_the_cell": {"Al": 18, "N": 18, "O": 44, "Si": 22}, "density_g_per_cm3": 2.737, "youngs_modulus_gpa": 127.912, "mean_coordination": 4.15, "mean_bond_length_angstrom": 1.742, "formation_energy_ev_per_atom": -2.41, "bulk_modulus_gpa": 81.478, "shear_modulus_gpa": 51.646, "failures": [], "structure_from_the_learned_potential": {"cubic_cell_side_angstrom": 10.754, "positions_angstrom": {"Al": [[9.155, 1.95, 2.772], [1.572, 4.036, 10.6], [5.989, 2.301, 5.763], [10.548, 10.127, 7.723], [1.245, 8.55, 10.349], [4.011, 4.007, 1.88], [4.965, 5.547, 5.58], [1.381, 9.934, 4.871], [3.056, 6.278, 9.168], [4.776, 2.745, 10.287], [4.16, 7.933, 0.316], [0.965, 1.507, 1.124], [7.181, 4.51, 6.947], [4.775, 0.695, 8.151], [8.74, 1.091, 0.322], [7.412, 3.998, 1.05], [1.073, 2.153, 6.907], [3.646, 7.789, 5.592]], "N": [[4.924, 0.883, 6.236], [2.751, 9.331, 6.055], [8.152, 7.469, 10.241], [3.235, 5.54, 2.374], [2.605, 0.641, 1.467], [10.464, 8.787, 0.736], [5.367, 5.39, 3.842], [2.679, 0.391, 4.305], [5.644, 3.292, 1.34], [7.77, 10.256, 10.694], [0.64, 2.488, 10.415], [2.453, 7.014, 0.05], [6.594, 0.604, 8.509], [10.702, 3.481, 7.842], [5.326, 4.001, 6.467], [1.116, 9.245, 8.635], [7.704, 8.949, 1.973], [10.674, 10.15, 5.909]], "O": [[2.81, 7.391, 7.791], [1.481, 2.389, 2.765], [4.063, 7.807, 3.926], [4.076, 2.386, 3.004], [5.046, 9.621, 0.795], [0.115, 1.087, 8.091], [5.115, 7.362, 6.614], [2.89, 9.371, 10.645], [6.425, 3.025, 9.623], [0.807, 5.733, 6.708], [7.475, 5.595, 8.211], [9.043, 0.819, 4.037], [6.462, 2.372, 4.058], [7.224, 7.038, 3.969], [1.61, 5.083, 9.137], [2.426, 0.988, 6.993], [4.39, 0.924, 10.176], [7.584, 4.894, 5.314], [9.595, 7.468, 2.976], [5.096, 7.191, 1.584], [0.208, 9.603, 3.472], [8.302, 4.751, 10.55], [1.392, 7.458, 2.456], [4.096, 5.006, 8.588], [1.367, 4.562, 4.391], [0.951, 5.015, 1.134], [9.944, 5.997, 8.844], [8.431, 9.159, 4.62], [6.105, 0.607, 2.141], [10.09, 0.939, 1.483], [8.056, 2.3, 1.421], [6.623, 8.76, 8.314], [8.976, 9.91, 8.363], [0.614, 2.254, 5.254], [3.277, 3.551, 0.276], [2.585, 3.73, 6.68], [4.135, 9.556, 8.172], [8.828, 1.958, 9.46], [7.448, 2.707, 7.112], [9.957, 3.373, 3.262], [3.207, 6.0, 5.6], [4.181, 2.456, 8.468], [7.715, 4.806, 2.555], [4.724, 7.364, 9.463]], "Si": [[10.453, 2.348, 9.04], [8.407, 6.001, 9.517], [2.794, 1.34, 2.981], [1.933, 5.019, 5.82], [1.954, 6.212, 1.51], [5.777, 2.144, 2.625], [3.396, 0.352, 5.839], [0.283, 5.098, 8.132], [7.082, 5.418, 3.861], [8.691, 8.624, 0.46], [4.483, 6.569, 2.94], [7.495, 9.991, 8.899], [9.627, 10.227, 4.636], [4.045, 3.793, 7.572], [3.694, 10.644, 0.436], [8.169, 8.142, 3.39], [2.495, 8.981, 7.756], [0.048, 8.336, 2.347], [6.595, 10.033, 1.303], [0.585, 3.202, 3.989], [5.182, 8.141, 8.109], [7.293, 2.1, 8.646]]}}, "structure_relaxed_by_dft": {"cubic_cell_side_angstrom": 10.771, "positions_angstrom": {"Al": [[9.176, 1.95, 2.781], [1.593, 4.026, 10.6], [6.003, 2.304, 5.771], [10.568, 10.136, 7.736], [1.253, 8.571, 10.372], [4.024, 4.018, 1.879], [4.986, 5.565, 5.598], [1.394, 9.956, 4.877], [3.045, 6.297, 9.163], [4.792, 2.748, 10.304], [4.148, 7.945, 0.315], [0.972, 1.489, 1.118], [7.187, 4.522, 6.966], [4.793, 0.701, 8.17], [8.755, 1.097, 0.322], [7.433, 4.002, 1.064], [1.068, 2.15, 6.913], [3.628, 7.797, 5.625]], "N": [[4.936, 0.899, 6.255], [2.757, 9.363, 6.07], [8.167, 7.492, 10.256], [3.226, 5.544, 2.375], [2.624, 0.645, 1.472], [10.484, 8.807, 0.736], [5.361, 5.397, 3.846], [2.695, 0.392, 4.309], [5.66, 3.304, 1.342], [7.79, 10.273, 10.71], [0.66, 2.473, 10.416], [2.446, 7.023, 0.035], [6.622, 0.6, 8.514], [10.717, 3.48, 7.853], [5.333, 4.006, 6.48], [1.127, 9.28, 8.666], [7.723, 8.978, 1.979], [10.701, 10.151, 5.923]], "O": [[2.805, 7.421, 7.79], [1.482, 2.387, 2.763], [4.041, 7.808, 3.955], [4.083, 2.399, 3.002], [5.069, 9.634, 0.781], [0.102, 1.082, 8.092], [5.115, 7.365, 6.635], [2.9, 9.382, 10.685], [6.442, 3.018, 9.642], [0.807, 5.732, 6.717], [7.475, 5.608, 8.236], [9.072, 0.807, 4.038], [6.469, 2.373, 4.066], [7.221, 7.057, 3.96], [1.607, 5.089, 9.145], [2.425, 0.996, 7.0], [4.408, 0.923, 10.191], [7.569, 4.927, 5.332], [9.6, 7.488, 2.97], [5.071, 7.219, 1.598], [0.215, 9.605, 3.486], [8.311, 4.76, 10.572], [1.383, 7.454, 2.443], [4.088, 5.026, 8.588], [1.383, 4.562, 4.4], [0.953, 5.008, 1.11], [9.947, 5.998, 8.854], [8.446, 9.169, 4.634], [6.099, 0.614, 2.133], [10.106, 0.943, 1.483], [8.072, 2.304, 1.428], [6.635, 8.775, 8.331], [9.002, 9.915, 8.387], [0.626, 2.257, 5.256], [3.297, 3.564, 0.264], [2.587, 3.722, 6.696], [4.148, 9.582, 8.186], [8.846, 1.957, 9.476], [7.46, 2.72, 7.125], [9.972, 3.377, 3.274], [3.218, 5.997, 5.631], [4.193, 2.464, 8.491], [7.725, 4.809, 2.57], [4.714, 7.386, 9.474]], "Si": [[10.477, 2.344, 9.048], [8.413, 6.017, 9.54], [2.805, 1.346, 2.986], [1.942, 5.014, 5.835], [1.95, 6.211, 1.494], [5.789, 2.157, 2.624], [3.409, 0.369, 5.85], [0.275, 5.1, 8.143], [7.076, 5.436, 3.865], [8.714, 8.642, 0.465], [4.464, 6.579, 2.955], [7.517, 10.002, 8.914], [9.647, 10.232, 4.656], [4.051, 3.797, 7.587], [3.714, 10.661, 0.442], [8.177, 8.161, 3.398], [2.499, 9.019, 7.774], [0.049, 8.347, 2.349], [6.612, 10.056, 1.303], [0.593, 3.206, 3.99], [5.193, 8.159, 8.124], [7.311, 2.1, 8.658]]}}, "run_times": ["melt and quench on the learned potential PET-MAD-S 1.6 (with VASP's single points, to correct its pressure), 6 runs (99 to 102 atoms): 6,686 to 7,732 s each on 4 vCPUs (AMD EPYC).", "r²SCAN+rVV10 relaxation in VASP, 6 runs (99 to 102 atoms): 229 to 351 s each on 16 vCPUs (AMD EPYC, Intel Xeon).", "r²SCAN response to a field in VASP, 4 runs (99 to 102 atoms): 1,022 to 1,433 s each on 16 vCPUs (AMD EPYC).", "r²SCAN+rVV10 force constants in VASP, 4 runs (99 to 102 atoms): 505 to 818 s each on 16 vCPUs (AMD EPYC).", "r²SCAN+rVV10 elastic constants in VASP, 6 runs (99 to 102 atoms): 634 to 1,021 s each on 16 vCPUs (AMD EPYC).", "HSE06 levels in VASP, 4 runs (99 to 102 atoms): 87 to 134 s each on 16 vCPUs (AMD EPYC, Intel Xeon).", "r²SCAN optical spectrum in VASP, 4 runs (99 to 102 atoms): 412 to 711 s each on 16 vCPUs (AMD EPYC)."]}